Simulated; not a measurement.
{"material": "amorphous Sb₃₅Ge₂₆Se₃₉", "nominal_atomic_percent": {"Ge": 26.0, "Sb": 35.0, "Se": 39.0}, "how_its_cells_were_made": "A learned potential (a NEP) cooled 6 melts of about 100 atoms (starting temperature 1200 K) at 0.7 K/ps, under 0.3 GPa, and another, PET-MAD, annealed them. VASP, in r²SCAN+rVV10 without spin, then relaxed each glass's atoms and volume at 0 K. The melts were cooled under a load, which was chosen to bring six trial glasses near their measured densities. So fast a quench leaves more disorder than a real glass has, and the composition may really crystallise or unmix.", "cell": "Number 2 of 6. One cell's values scatter about the glass's.", "atoms_in_the_cell": {"Ge": 27, "Sb": 36, "Se": 40}, "structure": {"method": "A learned potential's quench, last relaxed in r²SCAN+rVV10 by our DFT code.", "cubic_cell_side_angstrom": 14.403, "positions_angstrom": {"Ge": [[12.87, 9.93, 9.36], [3.45, 6.26, 13.59], [7.22, 11.92, 4.27], [6.79, 4.25, 0.15], [0.23, 4.05, 10.55], [4.15, 6.57, 5.13], [12.91, 5.95, 8.12], [12.61, 2.57, 7.36], [4.88, 8.03, 12.56], [7.64, 7.06, 10.1], [6.54, 6.48, 1.21], [1.55, 9.54, 13.17], [4.08, 6.81, 1.48], [13.79, 7.84, 5.39], [12.31, 13.68, 9.2], [5.18, 7.37, 10.17], [12.34, 7.46, 1.73], [8.24, 8.63, 8.28], [7.66, 3.33, 10.94], [11.02, 13.19, 5.31], [0.04, 2.13, 3.88], [13.74, 13.23, 0.01], [0.27, 12.08, 6.84], [3.94, 10.35, 12.92], [3.51, 9.16, 2.06], [9.0, 12.19, 9.57], [1.27, 1.46, 13.3]], "Sb": [[8.38, 3.93, 3.81], [6.33, 14.1, 7.36], [7.04, 8.58, 14.06], [8.49, 4.83, 8.91], [12.81, 3.55, 0.88], [6.21, 5.68, 7.09], [0.97, 9.78, 1.41], [4.68, 0.28, 11.94], [3.51, 9.19, 4.71], [6.36, 10.45, 7.69], [11.56, 9.84, 0.86], [8.98, 7.21, 12.47], [11.41, 5.97, 10.43], [8.09, 1.95, 6.96], [6.37, 9.45, 4.96], [10.4, 9.48, 5.06], [3.97, 5.27, 8.9], [3.68, 1.24, 2.13], [2.26, 0.28, 6.47], [8.39, 0.03, 12.84], [2.59, 12.93, 2.24], [6.09, 3.35, 5.5], [0.19, 10.34, 4.69], [2.63, 2.43, 4.59], [4.79, 11.24, 1.0], [0.47, 5.41, 6.26], [5.2, 11.93, 10.99], [12.81, 8.17, 11.52], [9.1, 9.46, 2.35], [0.87, 6.83, 12.98], [4.4, 3.72, 13.43], [3.55, 12.59, 4.96], [11.26, 0.06, 2.39], [5.9, 14.23, 4.53], [1.53, 12.05, 10.45], [10.54, 9.61, 12.5]], "Se": [[9.05, 7.46, 6.35], [11.38, 5.71, 0.46], [8.5, 12.01, 2.25], [0.38, 3.03, 8.36], [11.06, 12.78, 10.97], [11.2, 1.35, 8.82], [13.17, 1.04, 5.67], [5.34, 3.84, 11.01], [12.42, 8.22, 7.43], [7.72, 11.9, 11.9], [11.48, 4.5, 6.66], [11.77, 7.16, 4.11], [8.92, 1.05, 4.69], [7.62, 0.94, 10.5], [6.15, 0.19, 14.09], [13.26, 4.12, 3.38], [2.04, 2.83, 11.49], [8.64, 3.51, 13.11], [2.46, 6.84, 7.12], [7.66, 6.49, 3.26], [12.33, 11.44, 3.86], [13.43, 0.85, 13.05], [1.07, 6.28, 10.35], [10.58, 2.3, 1.32], [4.37, 9.14, 8.73], [13.91, 0.2, 2.49], [14.27, 11.09, 12.21], [9.94, 9.91, 9.35], [8.93, 11.77, 6.02], [1.75, 2.65, 0.93], [12.53, 3.9, 11.58], [12.16, 12.08, 7.38], [4.19, 0.95, 8.13], [0.22, 14.12, 9.59], [0.97, 10.31, 8.51], [3.16, 5.41, 3.17], [0.33, 7.27, 1.84], [2.53, 13.84, 13.23], [6.96, 2.74, 1.96], [11.26, 13.02, 0.2]]}}, "density": {"method": "The volume that VASP's r²SCAN+rVV10 gave after the learned potential's quench.", "known_error": "It was about 4% under the measured density in 32 chalcogenide glasses and films.", "g_per_cm3": 5.28}, "thermal_conductivity": {"method": "Calculated by the harmonic theory of Allen and Feldman, in r²SCAN+rVV10 without spin, by our plane-wave PAW DFT code. That relaxed the cell's atoms again at its volume, to 0.003 eV/Å, and found its force constants by perturbation theory, at 300 eV and Γ. They were interpolated to 4×4×4 wavevectors. The long-ranged forces of the Born charges are left out in this cell, where the filled and empty levels at that k-point, which may be a defect's, lie within 0.5 eV, and the levels there are smeared by 0.05 eV. A mode's diffusivity sums its couplings to the others by the heat flux, and we gave that sum's delta function a Gaussian's standard deviation of 0.35 meV, which is four spacings of the lower half of the modes. The modes have Bose–Einstein statistics, and the structure is frozen at every temperature. Anharmonicity, the long free paths of sound waves, any electrons' heat and a film's interfaces are left out.", "known_error": "It usually reads low, and it failed its check on changes. For about 35 chalcogenide glasses and films at room temperature, it gave a median of about 0.75 of the measured value, and 0.6 to 1.15 for eight in ten. Most bulk selenides read about 0.7, as did Ge₂Sb₂Te₅, the best-measured film, while one laboratory's films and two Te-rich glasses mostly read high. It followed the changes among bulk Ge–Ga–Se glasses, but among like tellurides it did worse than assuming none. Other temperatures are unchecked, and many such glasses soften or crystallise below 600 K.", "at_300_k_w_per_m_k": 0.163, "along_x_y_and_z_at_300_k_w_per_m_k": [0.153, 0.159, 0.177], "by_temperature_w_per_m_k": {"100 K": 0.15, "150 K": 0.158, "200 K": 0.161, "250 K": 0.162, "300 K": 0.163, "400 K": 0.164, "500 K": 0.164, "600 K": 0.164}}, "run_times": ["r²SCAN+rVV10 relaxation, perturbation theory and Allen–Feldman sums in our DFT code (103 atoms): 995 s on 16 vCPUs (AMD EPYC)."]}